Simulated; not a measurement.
{"formula": "Gd2BiAuO6", "space_group": "P-1", "property": "band gap", "method": {"name": "HSE06, without phonons or spin–orbit coupling, but for the values that name the coupling", "program": "dft", "known_error": "In our tests on 150 semiconductors to which it gave 1 to 4 eV, HSE06 missed the measured gap by 0.3 eV on average, and was up to about 1 eV too narrow in ionic ones."}, "notes": ["Whether the gap is direct is judged in the zone of the magnetic cell, which is twice as large as the crystal's primitive cell and folds its bands.", "That is with the moments along c, and is only an estimate, since a magnet's band edges may be other states in the two methods.", "The remaining notes are on the crystal's structure and ground state.", "r²SCAN can choose the wrong magnetic order, or give one to a crystal that really has none."], "values": {"band_gap_eV": 1.71, "gap_type": "indirect", "least_direct_gap_eV": 1.79, "band_gap_with_spin_orbit_eV": 1.71}, "structure": {"cell": {"a": 3.69, "b": 5.631, "c": 7.133, "alpha": 89.87, "beta": 103.03, "gamma": 91.55}, "sites": [["Gd", "2i", 0.389, 0.4716, 0.732], ["Bi", "1a", 0, 0, 0], ["Au", "1b", 0, 0, 0.5], ["O", "2i", 0.1295, 0.7948, 0.297], ["O", "2i", 0.1585, 0.3088, 0.3917], ["O", "2i", 0.477, 0.7359, 0.9755]], "relaxed_in": "r²SCAN", "starting_structure": "a calculated one, made by putting other elements into a structure from the Materials Project or the Crystallography Open Database and relaxing it with the learned potential PET-OMat"}, "ground_state": {"method": "r²SCAN", "program": "dft", "energy_above_hull_meV_per_atom": 35, "band_gap_eV": 0.94, "band_gap_with_spin_orbit_eV": 0.94, "magnetic_order": "antiferromagnetic"}, "notes_on_the_results": {"notes": ["Spin–orbit coupling doesn't change the gap in r²SCAN on this structure, and so is taken not to change HSE06's.", "The coupling changes the ground state's gap by at most a third, and on average narrows its direct gaps by under a third of the least one, so the bands are taken not to be inverted by it."]}, "run_times": {"this_property": ["HSE06 single point with band energies (20 atoms, 24 k-points, bands at 2 k-points, spin-polarised): 67 s on 16 vCPUs (Intel Xeon)."]}}